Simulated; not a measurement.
{"formula": "LaZnBi2", "space_group": "P4/nmm", "property": "optical response and colour of a metal", "method": {"name": "r²SCAN+rVV10", "program": "dft", "known_error": "In our tests on 21 metals, its reflectance near 633 nm missed the measured one by 4 percentage points in the median, but by 19 to 28 in copper, TiN and AuAl₂, and in an earlier test by 38 in VN."}, "notes": ["The spectrum is that of independent particles, without local fields or spin–orbit coupling. The free electrons' damping isn't calculated, but taken as 0.1 eV. The transitions between bands are smeared by 0.1 eV, and their lifetimes, which would smooth peaks and dips, are left out.", "A reflectance is a flat surface's at normal incidence, and the colour is that of its mirror reflection in daylight. They and ε are means over polarisations. The film is free-standing and has that mean ε, and the sunlight is AM1.5G. The sphere is far smaller than the wavelength, and a value for a range is a mean over photon energy. The dip is the lowest clear local minimum from 390 to 750 nm, and its place is only rough.", "r²SCAN+rVV10 misplaces the f levels of La, so the transitions from or to them are unreliable.", "The lowest plasmon is taken as the first energy at which ε₁ rises through zero with an ε₂ under 2, or under 5 if that zero is sharp. The strongest peak of energy loss can lie far higher. Over 8 eV ε₁ often grazes zero, so the plasmon can be many eV wide, and another zero could have counted. Its energy hasn't been tested against measurement."], "values": {"unscreened_plasma_energy_of_free_electrons_eV": 4.53, "least_unscreened_plasma_energy_over_polarisations_eV": 1.41, "polarisation_of_plasmon_and_onset": "across c", "lowest_plasmon_eV": 12.13, "interband_onset_eV": null, "reflectance_percent": {"450 nm": 56, "550 nm": 58, "633 nm": 58, "650 nm": 57}, "permittivity_at_633_nm": {"ε1": 4.1, "ε2": 28}, "dip_in_reflectance": {"wavelength_nm": 440, "reflectance_percent": 55}, "interband_ε2": {"0.5 eV": 28, "0.75 eV": 19, "1 eV": 24, "1.25 eV": 20, "1.5 eV": 26, "2 eV": 28, "3 eV": 21, "5 eV": 5.8}, "colour_CIELAB": {"L*": 81, "a*": -1, "b*": 2, "C*": 2}, "sunlight_absorbed_by_an_opaque_piece_percent": 41, "daylight_through_a_10_nm_film_percent": 17, "width_of_hyperbolic_range_eV": 0.5, "absorption_of_a_small_sphere_in_water_um2_per_um3": {"400 to 700 nm": 11, "700 to 1350 nm": 4.5}, "mean_interband_ε2_from_800_to_2500_nm": 22}, "structure": {"origin_choice": 2, "cell": {"a": 4.72, "c": 9.947}, "sites": [["La", "2c", 0.25, 0.25, 0.2491], ["Zn", "2a", 0.75, 0.25, 0], ["Bi", "2b", 0.75, 0.25, 0.5], ["Bi", "2c", 0.25, 0.25, 0.8357]], "relaxed_in": "r²SCAN+rVV10", "starting_structure": "a calculated one from the Alexandria database"}, "ground_state": {"method": "r²SCAN+rVV10", "program": "dft", "energy_above_hull_meV_per_atom": 80, "magnetic_order": "none"}, "notes_on_the_results": {"notes": ["The free electrons' plasma energy is 4.53 eV (5.5 across c and 1.4 along c). The plasmon is given for light polarised across c, where the crystal conducts best. That polarisation's ε₁ first rises through zero at 1.24 eV, but with an ε₂ of 22 that is too damped to count as a plasmon. The lowest zero that is sharp, or has little loss, is the plasmon at 12.13 eV.", "Up to 8 eV, the mean ε₂ of the transitions between bands has a local peak of 28 at 1.9 eV. For light polarised across c, the ε₂ of the transitions between bands is already over 1 at 0.3 eV, the lowest energy that is looked at, so no onset is given. A clear window, in which it stays under 1 just above the plasmon, is looked for only where the plasmon lies under 5 eV.", "At 633 nm, by axis, ε is −0.46 + 27i across c and 13 + 31i along c. Depending on the polarisation, it reflects 59% across c and 56% along c, a contrast of 2 points by the unrounded values.", "The absorption of a small sphere of it in water has no strong, clear peak between 0.5 and 5 eV, but rises to 86 μm² per μm³ by 5 eV. The sphere's plasmon needs ε₁ near −3.5 and a small ε₂.", "From 0.31 eV to 0.81 eV the crystal is hyperbolic: ε₁ is negative for one polarisation and positive for another, and in both larger in size than ε₂. The loss matters least at 0.48 eV, where ε is −121 + 64i across c and 30 + 16i along c. Its lower end is set by the positive ε₁, and just beyond it ε is 19 + 20i along c. Its upper end is set by the negative ε₁, and just beyond it ε is −25 + 25i across c."]}, "run_times": {"this_property": ["r²SCAN+rVV10 single point with independent-particle optics (8 atoms, 294 k-points, 147-point k-mesh for the optics, 140 bands, k·p interpolation between the k-points): 2.0 min on 4 vCPUs (Intel Xeon)."]}}